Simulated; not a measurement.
{"material": "amorphous C₇₁Si₂₉ at 2.052 g/cm³", "family": "covalent amorphous films", "design": {"base": "C", "second": "Si", "second_percent": 29, "third": null, "third_percent": 0, "fourth": null, "fourth_percent": 0, "packing": 73}, "nominal_atomic_percent": {"C": 71.0, "Si": 29.0}, "method": "Learned potentials (NEPs) cooled 6 melts of about 100 atoms (starting temperature 3300 to 4000 K) at 33 to 140 K/ps, at the design's density. Of several coolings of each, the amorphous one of lowest energy was annealed by the learned potential PET-MAD. The amorphous ones were 5 from NEP89. r²SCAN+rVV10 then relaxed each glass's atoms at 0 K. Springs hindered gas molecules from forming while it was hot, and where there is Si they also hinder any O from bonding to C or H. The density is an input. So fast a quench leaves far more dangling bonds than a real film has, and the composition may really crystallise or unmix. VASP then calculated the cells in r²SCAN+rVV10 at one k-point, without spin. A cell counts as relaxed if no force is over 0.15 eV/Å. A learned potential proposes how the ions follow a strain or a field, and directions in which it slides are pinned. That can leave one cell's modulus a fifth too high. The moduli are Voigt's averages, an upper bound. Neighbours are counted within 0.4 Å of the sum of their covalent radii but not across four-membered rings, and their means are over the atoms other than hydrogen. The mean bond length averages each kind of bond's median, and leaves out bonds to hydrogen. The formation energy is from the elements' crystals and molecules, whose runs had their own cutoff and k-meshes, with no correction. The electrons' responses are plain r²SCAN's. The spectrum is of independent electrons on a finer mesh, with the empty bands raised by HSE06's shift. The index is at 633 nm, from ε∞ in a finite field, with that spectrum's dispersion. A defect's absorption can pull a cell's index below √ε∞.", "check_against_measurements": {"summary": "Against measurements on deposited films, at their measured densities, this method's mean error, and its root-mean-square error in a change, were: Young's modulus 15% high and 31% (9 cases, and 4 with no value); index 31% high and 76% (10 cases, and 7 with no value); dielectric constant κ 4% low and 23% (13 cases, and 1 with no value). Over amorphous materials of all sorts, they were 1% high and 2% for 50 bond lengths, and 1% high and 13% for 53 coordination numbers. The index did no better than predicting no change. No formation energy or thermal conductivity was compared.", "properties": {"Young's modulus": {"bar": "missed, with an error in a change of 31%, against a bar of 22% and 143% for predicting no change", "least_change_taken_as_resolved": "37%"}, "dielectric constant κ": {"bar": "missed, with an error in a change of 23%, against a bar of 15% and 40% for predicting no change", "least_change_taken_as_resolved": "27%"}, "mean bond length": {"bar": "missed, with an error in a change of 2.7% among films, against a bar of 2% and 22% for predicting no change", "least_change_taken_as_resolved": "4%"}, "mean coordination number": {"bar": "missed, with an error in a change of 13% (15% among films), against a bar of 10% and 69% for predicting no change", "least_change_taken_as_resolved": "17%"}}, "failed": {"refractive index": "an error in a change of 76%, against a bar of 3.5% and 18% for predicting no change"}}, "caution": "Some of these results are doubtful; see the notes after them.", "density_g_per_cm3": {"mean": 2.052, "standard_error": 0.0, "cells": 5}, "youngs_modulus_gpa": {"mean": 147.644, "standard_error": 0.825, "cells": 5}, "mean_coordination": {"mean": 3.28, "standard_error": 0.021, "cells": 5}, "mean_bond_length_angstrom": {"mean": 1.75, "standard_error": 0.004, "cells": 5}, "formation_energy_ev_per_atom": {"mean": 0.574, "standard_error": 0.01, "cells": 5}, "pressure_gpa": {"mean": -4.284, "standard_error": 0.823, "cells": 5}, "reuss_lower_bound_on_youngs_modulus_gpa": 125.853, "neighbours": {"C": {"C": {"number": 2.079, "median_distance_angstrom": 1.43}, "Si": {"number": 0.98, "median_distance_angstrom": 1.9}}, "Si": {"C": {"number": 2.4, "median_distance_angstrom": 1.9}, "Si": {"number": 1.421, "median_distance_angstrom": 2.387}}}, "notes_on_the_results": {"remarks": ["1 of the 6 melts ended with crystallites or stacked layers, and is left out.", "Cell 1 gave no response to a field. Its gap in r²SCAN is under 0.25 eV, which is too narrow for a finite field.", "Cell 3 gave no response to a field. Its gap in r²SCAN is under 0.25 eV, which is too narrow for a finite field.", "Cell 4 gave no response to a field. Its gap in r²SCAN is under 0.25 eV, which is too narrow for a finite field.", "Cell 2's response to a field is kept, but is doubtful. Its gap in r²SCAN is under 0.25 eV on the spectrum's finer mesh, and defect levels often inflate such a cell's ε∞, which here is 15.1.", "The cells that count have small voids, as 2% of their volume lies over 2.5 Å from any atom.", "HSE06's highest filled and lowest empty levels at Γ, which may be a defect's, lie 0.44, 0.44, 0.34, 0.24 eV apart in the cells. It puts the six levels on each side of the gap 0.40 eV further apart, on average, than r²SCAN does."]}, "run_times": ["melt and quenches on learned NEPs in LAMMPS, and an anneal on PET-MAD-S 1.6, 6 runs (100 atoms): 2,473 to 3,717 s each on 4 vCPUs (AMD EPYC, Intel Xeon).", "r²SCAN+rVV10 relaxation in VASP, 5 runs (100 atoms): 272 to 981 s each on 16 vCPUs (AMD EPYC, Intel Xeon).", "r²SCAN response to a field in VASP, with no result, 3 runs: 43 to 57 s each on 16 vCPUs (Intel Xeon).", "r²SCAN+rVV10 elastic constants in VASP, 5 runs (100 atoms): 595 to 997 s each on 16 vCPUs (AMD EPYC, Intel Xeon).", "HSE06 levels in VASP, 4 runs (100 atoms): 78 to 185 s each on 16 vCPUs (AMD EPYC, Intel Xeon).", "r²SCAN optical spectrum in VASP, 4 runs (100 atoms): 283 to 517 s each on 16 vCPUs (AMD EPYC, Intel Xeon).", "r²SCAN response to a field in VASP (100 atoms): 1,815 s on 16 vCPUs (AMD EPYC).", "a step, with no result: 6,878 s on 16 vCPUs (AMD EPYC).", "r²SCAN+rVV10 force constants in VASP (100 atoms): 624 s on 16 vCPUs (AMD EPYC)."]}